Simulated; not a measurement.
{"material": "amorphous SiO₂/largely crystalline HfO₂ with an oxide layer of 75% V and 25% Y", "family": "dipole layers between amorphous silica and largely crystalline hafnia", "design": {"dopant": "V", "codopant": "Y", "share": 25}, "added_cations_1e14_per_cm2": {"V": 5.44, "Y": 1.81}, "method": "Learned potentials made this structure. NEP89 quenched the two films, and PET-MAD relaxed them, and then, with every mass set to 25 u, melted the middle of the stack at 5000 K, held it at 3200 K for 4.5 ps, cooled it to 1400 K in 9 ps and then to 100 K, and relaxed it. r²SCAN at 500 eV (PAW, Γ point, dipole correction) then relaxed it for up to 12 steps, towards 0.12 eV/Å. Atoms tagged 0 stayed where the potentials put them, and those tagged 2 moved as one body. The undoped stacks' and crystalline oxides' values were calculated beforehand in the DFT code, with the same PAW files. A threshold shift is the vacuum step of a blank, which is the same stack with a layer of HfO₂, less this stack's.", "check_against_measurements": "This method missed its check: for six elements, differences between mean shifts were 0.32 V off, where 0.25 was allowed and predicting no change gives 0.44. That supports a large change's direction, and not its size. The other quantities are unchecked. No measured shift was compared for V. Measured with Y alone, in other stacks: −0.14 V for 0.1 nm of its oxide, and −0.22 V for 0.7 nm (Zheng et al., IEEE Transactions on Electron Devices, 2022).", "limits": "There is no silicon channel, gate metal or fixed charge, and the layer was put at the interface by hand. The potentials have no explicit long-range electrostatics. PET-MAD's energies favour large dipoles more than r²SCAN's do, so it probably exaggerates differences between layers. The slab's free faces can set its gap. The melt's height is fixed by an assumed volume for each oxide, which the added thickness mostly repeats.", "note": "This is one small glass. Its step scatters from glass to glass by 0.6 to 1.2 V, depending on the layer, so only the mean of many is a prediction. A state's shares are as the DFT code divides it among the atoms, and another division would give other shares.", "zero_of_the_shifts": "The blank only adds HfO₂ to HfO₂, which should shift nothing, yet its vacuum step lies 0.26 ± 0.05 V from that of the stack with no layer, for an unknown cause. So the zero of these shifts is unsure by about that much, and those from the blank were mostly more negative than the measured ones.", "threshold_shift_of_all_cells_V": {"mean": -0.318, "standard_error": 0.074, "cells": 126, "mean_from_the_stack_with_no_layer": -0.05}, "r2SCAN": {"vacuum_step_hafnia_less_silica_eV": -1.419, "slab_gap_eV": 1.158, "highest_filled_state_shares": {"O": 0.94, "Si": 0.06, "Hf": 0.0, "V": 0.0, "Y": 0.0}, "lowest_empty_state_shares": {"O": 0.24, "Si": 0.0, "Hf": 0.03, "V": 0.74, "Y": 0.0}, "threshold_shift_V": 0.45, "largest_force_left_eV_per_angstrom": 0.105, "dopants": {"V": {"effective_coordination_number": 4.04, "oxygen_bond_angstrom": 1.732, "share_of_its_oxygens_on_Si": 0.25, "share_of_its_oxygens_on_Hf": 0.46}, "Y": {"effective_coordination_number": 4.87, "oxygen_bond_angstrom": 2.222, "share_of_its_oxygens_on_Si": 0.18, "share_of_its_oxygens_on_Hf": 0.36}}, "Si_O_Si_bridges": 42, "oxygens_on_one_Si": 11, "O_O_bonds": 0}, "structure_from_the_learned_potentials": {"cell_angstrom": [10.5, 10.5, 30.0], "elements": "O O O Si O O Si O O Si Si Si O O Si Si O Si O Si O Si Si Si O O Si O Si O O O Si Si O O Si O O Si O O Si O O O O O O O O O O Si O Si Si O O Si O O O O O O O O Si O O O O Hf Hf O O O O O O O O Hf Hf O O Hf O O O Hf O O O O Hf Hf O O O O Hf O Hf O O O Hf O Hf Hf O O O O O Hf Hf Hf O O O Hf Hf O O Hf O Hf O O O Hf O Hf O O O O Hf O Hf O O V O O O O O O O V V O O O O Y O V O O O V V O Y O", "tags": "01101111001111000100001000001101110101111011110100001100111001111000101021211221222121121211111111222211122221221211122112212211122222112112221111111111111111111111111111", "positions_angstrom": [[9.99, 1.163, 5.422], [6.113, 0.764, 10.983], [5.09, 8.33, 14.924], [6.334, 0.602, 7.212], [10.203, 8.494, 9.407], [9.098, 7.927, 14.289], [7.256, 5.001, 12.079], [2.325, 0.212, 16.132], [8.33, 4.993, 7.915], [7.31, 4.896, 9.179], [1.42, 1.985, 8.574], [5.775, 7.641, 9.778], [5.069, 0.423, 15.646], [1.316, 2.166, 10.189], [10.016, 8.405, 7.803], [2.273, 7.023, 7.032], [2.165, 5.665, 6.134], [9.36, 7.318, 12.766], [5.89, 4.426, 8.498], [10.462, 2.546, 6.211], [2.137, 4.033, 8.203], [7.879, 7.685, 5.989], [4.233, 5.755, 11.448], [8.198, 4.75, 6.298], [9.816, 9.944, 7.302], [5.176, 10.099, 6.66], [4.969, 8.501, 6.882], [7.59, 0.715, 6.194], [4.901, 0.89, 12.083], [6.838, 6.448, 9.532], [8.616, 7.689, 7.426], [3.442, 0.928, 11.31], [1.287, 5.506, 12.039], [9.977, 9.522, 10.648], [2.608, 6.528, 8.557], [7.705, 4.31, 10.619], [9.007, 10.452, 5.977], [2.872, 5.793, 12.404], [3.71, 4.767, 10.239], [7.116, 10.306, 10.159], [8.142, 6.382, 12.276], [3.49, 7.952, 6.438], [4.532, 7.625, 16.285], [9.497, 8.662, 11.916], [8.716, 0.041, 10.446], [4.821, 10.025, 13.009], [8.546, 9.016, 5.225], [0.324, 6.616, 12.706], [6.987, 0.029, 8.577], [0.841, 7.789, 7.081], [8.214, 6.169, 5.455], [1.482, 3.083, 5.851], [4.574, 7.199, 10.799], [5.431, 9.858, 14.481], [6.249, 7.796, 6.144], [5.566, 3.624, 7.099], [2.405, 5.18, 9.389], [0.603, 4.107, 12.509], [2.518, 1.129, 7.965], [2.477, 4.132, 6.619], [10.492, 2.224, 7.794], [5.622, 5.25, 12.089], [6.672, 8.789, 10.485], [0.91, 10.242, 10.953], [9.147, 3.45, 16.417], [5.664, 2.043, 7.412], [4.088, 3.887, 6.471], [4.992, 8.235, 8.471], [1.826, 1.052, 11.296], [6.736, 4.058, 6.051], [1.173, 5.416, 10.408], [9.41, 3.754, 5.868], [3.571, 0.307, 22.761], [9.264, 0.243, 20.655], [2.159, 5.563, 23.246], [7.703, 2.029, 21.186], [2.621, 9.05, 21.09], [8.779, 2.065, 24.726], [8.781, 9.061, 24.727], [2.398, 5.593, 21.146], [1.044, 0.314, 22.961], [6.295, 3.815, 22.961], [0.722, 9.064, 24.773], [6.609, 9.108, 19.289], [10.075, 0.313, 24.353], [2.893, 7.454, 16.327], [10.302, 9.102, 21.001], [2.16, 9.063, 23.246], [0.048, 3.761, 19.069], [8.78, 5.565, 24.728], [5.036, 9.149, 20.587], [9.106, 3.694, 20.6], [10.276, 2.03, 20.903], [5.409, 0.432, 18.73], [7.532, 5.476, 20.927], [2.563, 3.802, 19.193], [3.801, 7.411, 20.651], [6.604, 2.006, 19.507], [8.823, 7.308, 22.768], [3.53, 9.061, 24.719], [8.823, 0.309, 22.77], [0.721, 2.064, 24.774], [1.242, 2.09, 19.416], [2.245, 9.244, 18.151], [1.212, 5.412, 19.503], [6.296, 0.316, 22.96], [3.57, 3.811, 22.763], [1.042, 3.813, 22.958], [4.823, 7.313, 24.348], [2.457, 2.034, 21.141], [7.411, 9.064, 23.254], [2.158, 2.064, 23.245], [7.675, 9.032, 21.099], [5.969, 2.064, 24.774], [0.274, 7.149, 18.925], [0.313, 8.383, 16.765], [10.108, 5.559, 20.811], [4.822, 0.312, 24.346], [10.075, 3.813, 24.352], [3.935, 0.027, 17.286], [5.004, 1.988, 20.847], [1.044, 7.313, 22.96], [6.296, 7.315, 22.963], [3.871, 3.727, 20.688], [4.823, 3.813, 24.347], [5.97, 5.563, 24.775], [2.942, 0.955, 18.888], [0.625, 0.008, 17.026], [4.898, 5.536, 21.019], [7.41, 2.065, 23.253], [3.528, 2.062, 24.716], [3.53, 5.565, 24.718], [0.723, 5.562, 24.772], [10.075, 7.313, 24.352], [0.519, 5.349, 17.124], [9.31, 7.511, 20.663], [3.572, 7.309, 22.761], [5.65, 7.099, 19.409], [0.123, 0.366, 18.967], [8.82, 3.812, 22.77], [7.41, 5.564, 23.254], [5.969, 9.066, 24.774], [3.799, 0.304, 20.642], [2.757, 6.815, 18.928], [5.342, 2.054, 13.079], [6.234, 5.498, 19.774], [0.942, 3.372, 15.074], [9.392, 2.151, 13.701], [7.83, 5.847, 15.63], [7.829, 0.297, 19.196], [7.857, 8.723, 16.521], [4.903, 8.701, 17.472], [8.0, 3.293, 19.04], [0.407, 2.738, 13.563], [0.194, 3.655, 16.721], [7.102, 10.157, 14.318], [8.235, 7.841, 18.977], [1.422, 1.522, 12.811], [6.326, 3.552, 16.094], [7.042, 2.376, 14.322], [9.609, 0.022, 15.597], [8.464, 9.346, 15.137], [7.584, 4.034, 13.267], [5.136, 6.141, 16.386], [0.886, 2.109, 17.305], [1.746, 7.76, 17.668], [6.613, 5.162, 16.496], [5.482, 3.928, 19.292], [9.151, 6.854, 17.246], [7.222, 5.551, 18.097]]}, "structure_after_r2SCAN": {"cell_angstrom": [10.5, 10.5, 30.0], "elements": "O O O Si O O Si O O Si Si Si O O Si Si O Si O Si O Si Si Si O O Si O Si O O O Si Si O O Si O O Si O O Si O O O O O O O O O O Si O Si Si O O Si O O O O O O O O Si O O O O Hf Hf O O O O O O O O Hf Hf O O Hf O O O Hf O O O O Hf Hf O O O O Hf O Hf O O O Hf O Hf Hf O O O O O Hf Hf Hf O O O Hf Hf O O Hf O Hf O O O Hf O Hf O O O O Hf O Hf O O V O O O O O O O V V O O O O Y O V O O O V V O Y O", "tags": "01101111001111000100001000001101110101111011110100001100111001111000101021211221222121121211111111222211122221221211122112212211122222112112221111111111111111111111111111", "positions_angstrom": [[9.99, 1.163, 5.422], [6.156, 0.681, 11.034], [4.932, 7.852, 14.755], [6.334, 0.602, 7.212], [10.173, 8.422, 9.408], [9.145, 7.536, 14.297], [7.294, 4.843, 12.041], [2.338, -0.592, 16.113], [8.33, 4.993, 7.915], [7.31, 4.896, 9.179], [1.434, 1.957, 8.548], [5.775, 7.617, 9.769], [5.046, -0.127, 15.644], [1.361, 2.033, 10.174], [10.016, 8.405, 7.803], [2.273, 7.023, 7.032], [2.165, 5.665, 6.134], [9.427, 7.122, 12.724], [5.89, 4.426, 8.498], [10.462, 2.546, 6.211], [2.137, 4.033, 8.203], [7.879, 7.685, 5.989], [4.301, 5.696, 11.434], [8.198, 4.75, 6.298], [9.816, 9.944, 7.302], [5.176, 10.099, 6.66], [4.969, 8.501, 6.882], [7.59, 0.715, 6.194], [4.892, 0.65, 12.09], [6.848, 6.43, 9.543], [8.616, 7.689, 7.426], [3.474, 0.689, 11.253], [1.395, 5.362, 12.073], [9.966, 9.406, 10.681], [2.608, 6.528, 8.557], [7.728, 4.217, 10.563], [9.007, 10.452, 5.977], [2.969, 5.687, 12.413], [3.779, 4.759, 10.188], [7.138, 10.257, 10.15], [8.215, 6.19, 12.234], [3.49, 7.952, 6.438], [4.516, 7.014, 16.102], [9.51, 8.522, 11.948], [8.729, -0.047, 10.488], [4.847, 9.73, 12.936], [8.546, 9.016, 5.225], [0.409, 6.487, 12.662], [6.987, 0.029, 8.577], [0.841, 7.789, 7.081], [8.214, 6.169, 5.455], [1.482, 3.083, 5.851], [4.608, 7.162, 10.818], [5.384, 9.388, 14.411], [6.249, 7.796, 6.144], [5.566, 3.624, 7.099], [2.447, 5.162, 9.379], [0.797, 3.981, 12.674], [2.536, 1.153, 7.883], [2.477, 4.132, 6.619], [10.492, 2.224, 7.794], [5.681, 5.161, 12.06], [6.689, 8.748, 10.466], [0.906, 10.11, 10.953], [9.216, 2.864, 16.452], [5.664, 2.043, 7.412], [4.088, 3.887, 6.471], [4.992, 8.235, 8.471], [1.867, 0.888, 11.25], [6.736, 4.058, 6.051], [1.241, 5.268, 10.447], [9.41, 3.754, 5.868], [3.636, -0.497, 22.734], [9.323, -0.54, 20.632], [2.224, 4.76, 23.219], [7.761, 1.24, 21.157], [2.682, 8.252, 21.054], [8.845, 1.262, 24.698], [8.846, 8.257, 24.7], [2.45, 4.816, 21.112], [1.109, -0.489, 22.933], [6.36, 3.012, 22.934], [0.787, 8.261, 24.745], [6.659, 8.311, 19.275], [10.14, -0.49, 24.326], [2.898, 6.737, 16.265], [10.354, 8.328, 20.999], [2.225, 8.26, 23.219], [0.069, 2.988, 18.988], [8.846, 4.762, 24.701], [5.097, 8.341, 20.581], [9.129, 2.91, 20.56], [10.322, 1.264, 20.864], [5.43, -0.388, 18.761], [7.564, 4.665, 20.868], [2.575, 3.028, 19.18], [3.852, 6.611, 20.624], [6.64, 1.201, 19.501], [8.888, 6.505, 22.741], [3.595, 8.258, 24.692], [8.888, -0.494, 22.742], [0.786, 1.261, 24.746], [1.285, 1.313, 19.395], [2.33, 8.466, 18.169], [1.237, 4.658, 19.469], [6.361, -0.487, 22.933], [3.635, 3.007, 22.736], [1.107, 3.01, 22.931], [4.888, 6.51, 24.32], [2.504, 1.232, 21.112], [7.476, 8.261, 23.226], [2.223, 1.261, 23.218], [7.738, 8.228, 21.07], [6.034, 1.26, 24.747], [0.331, 6.451, 18.963], [0.348, 7.672, 16.765], [10.142, 4.762, 20.773], [4.888, -0.491, 24.319], [10.14, 3.01, 24.325], [3.969, -0.667, 17.247], [5.052, 1.194, 20.838], [1.11, 6.51, 22.932], [6.361, 6.512, 22.935], [3.903, 2.926, 20.658], [4.888, 3.01, 24.32], [6.035, 4.76, 24.748], [2.988, 0.218, 18.858], [0.632, -0.732, 17.0], [4.948, 4.727, 20.988], [7.475, 1.261, 23.225], [3.593, 1.258, 24.689], [3.595, 4.762, 24.69], [0.788, 4.759, 24.745], [10.14, 6.509, 24.325], [0.634, 4.68, 17.217], [9.372, 6.736, 20.64], [3.637, 6.506, 22.734], [5.646, 6.302, 19.368], [0.18, -0.421, 18.952], [8.885, 3.009, 22.742], [7.475, 4.761, 23.227], [6.035, 8.262, 24.747], [3.855, -0.503, 20.604], [2.8, 6.032, 18.885], [5.273, 1.777, 13.144], [6.253, 4.691, 19.719], [1.043, 2.852, 15.174], [9.498, 1.926, 13.622], [7.961, 5.266, 15.603], [7.87, -0.499, 19.183], [7.819, 8.084, 16.555], [4.916, 8.002, 17.342], [8.006, 2.522, 19.011], [0.524, 2.515, 13.591], [0.247, 2.976, 16.853], [7.068, 9.588, 14.318], [8.266, 7.03, 18.956], [1.54, 1.356, 12.781], [6.407, 2.983, 15.927], [7.15, 2.039, 14.103], [9.544, -0.52, 15.697], [8.394, 8.821, 15.21], [7.591, 3.799, 13.172], [5.226, 5.574, 16.107], [0.905, 1.359, 17.274], [1.813, 7.011, 17.662], [6.67, 4.579, 16.369], [5.487, 3.127, 19.25], [9.236, 6.18, 17.223], [7.167, 4.797, 18.018]]}, "run_times": ["melt and quench of 2 cells with the learned potential PET-MAD, 64 runs (170 atoms): 2,615 to 6,395 s each on 4 vCPUs (AMD EPYC, Intel Xeon).", "r²SCAN relaxation, 128 runs (170 atoms): 99 to 728 s each on 16 vCPUs (AMD EPYC, Intel Xeon).", "HSE06 single point, 4 runs (170 atoms): 606 to 1,028 s each on 16 vCPUs (AMD EPYC, Intel Xeon)."]}